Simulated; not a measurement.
{"material": "amorphous SiO₂/largely crystalline HfO₂ with an oxide layer of 50% Ac and 50% Tl, at 3.6×10¹⁴ cations/cm²", "family": "thinner and thicker dipole layers between amorphous silica and largely crystalline hafnia", "design": {"dopant": "Ac", "codopant": "Tl", "share": 50, "cations": 4}, "added_cations_1e14_per_cm2": {"Ac": 1.81, "Tl": 1.81}, "method": "Learned potentials made this structure. NEP89 quenched the two films, and PET-MAD relaxed them, and then, with every mass set to 25 u, melted the middle of the stack at 5000 K, held it at 3200 K for 4.5 ps, cooled it to 1400 K in 9 ps and then to 100 K, and relaxed it. r²SCAN at 500 eV (PAW, Γ point, dipole correction) then relaxed it for up to 12 steps, towards 0.12 eV/Å. Atoms tagged 0 stayed where the potentials put them, and those tagged 2 moved as one body. The undoped stacks' and crystalline oxides' values were calculated beforehand in the DFT code, with the same PAW files. A threshold shift is the vacuum step of a blank, which is the same stack with a layer of HfO₂, less this stack's. The blank's layer has as many cations as this one. What HSE06 adds to the blank is taken from a blank with eight. No cell was tested for whether bonds still join the silica to the hafnia.", "check_against_measurements": "At this dose the method failed its check. With La, Al and Y, mean shifts from the blank were 0.165 V off, where predicting no shift gives 0.166, though the three came out in the measured order. From the stack with no layer, which wasn't the check's zero, they were 0.05 V off. The measured values were interpolated or scaled from other doses, and the other elements and quantities are unchecked at this one. No measured shift was compared for Ac. No measured shift was compared for Tl.", "limits": "There is no silicon channel, gate metal or fixed charge, and the layer was put at the interface by hand. The potentials have no explicit long-range electrostatics. PET-MAD's energies favour large dipoles more than r²SCAN's do, so it probably exaggerates differences between layers. The slab's free faces can set its gap. The melt's height is fixed by an assumed volume for each oxide, which the added thickness mostly repeats.", "note": "This is one small glass. Its step scatters from glass to glass by 0.6 to 1.2 V, depending on the layer, so only the mean of many is a prediction. A state's shares are as the DFT code divides it among the atoms, and another division would give other shares.", "zero_of_the_shifts": "The blank only adds HfO₂ to HfO₂, which should shift nothing, yet its vacuum step lies 0.21 ± 0.05 V from that of the stack with no layer, for an unknown cause. So the zero of these shifts is unsure by about that much, and those from the blank were mostly more negative than the measured ones.", "threshold_shift_of_all_cells_V": {"mean": -0.551, "standard_error": 0.073, "cells": 127, "mean_from_the_stack_with_no_layer": -0.332}, "r2SCAN": {"vacuum_step_hafnia_less_silica_eV": -0.363, "slab_gap_eV": 4.017, "highest_filled_state_shares": {"O": 0.66, "Si": 0.0, "Hf": 0.04, "Ac": 0.01, "Tl": 0.29}, "lowest_empty_state_shares": {"O": 0.46, "Si": 0.03, "Hf": 0.26, "Ac": 0.02, "Tl": 0.23}, "threshold_shift_V": -0.444, "largest_force_left_eV_per_angstrom": 0.067, "dopants": {"Ac": {"effective_coordination_number": 5.6, "oxygen_bond_angstrom": 2.532, "share_of_its_oxygens_on_Si": 0.33, "share_of_its_oxygens_on_Hf": 0.75}, "Tl": {"effective_coordination_number": 2.76, "oxygen_bond_angstrom": 2.586, "share_of_its_oxygens_on_Si": 0.0, "share_of_its_oxygens_on_Hf": 1.0}}, "Si_O_Si_bridges": 45, "oxygens_on_one_Si": 6, "O_O_bonds": 0}, "HSE06_on_that_structure": {"vacuum_step_hafnia_less_silica_eV": -0.446, "slab_gap_eV": 4.705}, "structure_from_the_learned_potentials": {"cell_angstrom": [10.5, 10.5, 28.0], "elements": "O Si Si O O Si Si O O Si O O Si O O O O O Si O O O O O O O O O Si O O Si O O O Si Si O O O Si O O O Si O O Si O O Si Si Si O Si O O O O Si O O Si Si Si O Si Si O O O O Hf Hf O Hf Hf O O O Hf Hf O O O O O O O O O O Hf O O O Hf Hf Hf O O O O O O Hf O Hf O O O O O O O O O Hf Hf Hf O O O Hf O O O Hf O O Hf Hf Hf O O Hf O O Hf O O Hf O Hf O O O O Ac Tl Tl Ac", "tags": "10001011111010010011000010101010111011110000100001011100011010100010011012111211221212221212222112122111222112121122222121111112121121222211112211111111", "positions_angstrom": [[10.391, 10.488, 10.145], [2.773, 7.508, 6.109], [5.548, 6.995, 6.913], [3.584, 1.217, 7.854], [2.524, 1.978, 10.18], [3.217, 6.475, 8.62], [10.385, 4.877, 10.586], [2.129, 2.64, 12.854], [4.012, 10.443, 10.369], [4.656, 9.761, 11.733], [7.697, 2.656, 9.147], [2.497, 7.604, 7.709], [1.373, 1.514, 13.796], [8.548, 8.969, 5.951], [0.393, 4.509, 6.688], [10.192, 8.68, 12.076], [6.854, 7.806, 7.425], [10.115, 5.268, 9.051], [3.803, 1.282, 9.482], [6.147, 10.378, 11.999], [9.142, 8.653, 8.522], [6.147, 5.694, 6.152], [2.276, 0.732, 5.722], [8.913, 0.657, 7.488], [1.192, 4.01, 10.794], [10.33, 0.14, 5.344], [0.847, 0.402, 12.725], [8.212, 4.478, 7.395], [10.208, 10.268, 11.776], [4.796, 1.503, 5.572], [9.155, 4.038, 11.197], [2.027, 4.667, 6.642], [3.082, 6.466, 10.22], [8.755, 0.268, 12.245], [5.153, 2.128, 9.814], [0.05, 9.358, 8.942], [6.171, 3.262, 9.351], [2.417, 1.126, 14.978], [3.933, 9.694, 13.146], [4.745, 8.216, 11.176], [6.69, 4.342, 6.852], [7.545, 0.778, 5.228], [4.416, 7.71, 5.957], [2.776, 3.269, 6.232], [7.416, 0.671, 11.448], [5.593, 3.934, 7.995], [2.401, 5.958, 5.674], [9.656, 5.201, 7.503], [9.346, 6.672, 6.892], [7.269, 2.242, 11.823], [8.824, 0.057, 5.956], [2.421, 3.127, 11.315], [0.692, 7.688, 11.303], [0.854, 8.18, 9.766], [1.202, 10.078, 6.049], [2.55, 5.073, 8.13], [4.798, 6.534, 8.274], [0.062, 6.228, 11.437], [3.803, 3.926, 11.387], [6.364, 1.635, 5.985], [6.459, 4.324, 10.574], [6.475, 1.238, 7.567], [7.658, 3.81, 11.661], [3.366, 1.736, 6.339], [7.773, 1.135, 8.551], [0.888, 9.844, 7.64], [3.536, 7.234, 11.57], [8.456, 7.984, 7.217], [6.737, 3.186, 5.74], [4.084, 6.382, 12.844], [7.598, 0.246, 9.876], [1.851, 8.677, 5.456], [4.558, 8.908, 18.65], [4.506, 2.257, 22.346], [7.153, 4.646, 12.915], [7.993, 0.511, 18.329], [1.348, 5.988, 17.931], [2.755, 1.109, 22.77], [0.148, 2.288, 14.524], [4.276, 9.696, 16.834], [2.753, 10.174, 21.243], [6.258, 10.173, 21.241], [5.916, 7.427, 18.764], [4.506, 3.51, 20.764], [10.33, 7.391, 18.327], [6.258, 8.8, 22.711], [9.756, 8.799, 22.722], [8.017, 8.762, 20.76], [2.934, 2.191, 18.722], [2.753, 6.361, 22.772], [7.851, 9.028, 17.487], [4.506, 0.785, 20.956], [9.753, 4.919, 21.247], [8.005, 6.038, 20.952], [6.257, 1.108, 22.769], [8.501, 0.814, 16.446], [8.151, 3.92, 18.504], [4.505, 7.508, 22.343], [9.798, 2.297, 16.344], [0.997, 8.762, 20.76], [8.008, 3.512, 20.763], [9.693, 9.952, 19.126], [5.229, 7.12, 15.873], [9.408, 2.221, 18.583], [1.005, 0.789, 20.954], [2.752, 4.921, 21.25], [4.504, 6.035, 20.957], [1.06, 9.052, 18.504], [4.538, 4.565, 17.223], [6.257, 3.55, 22.717], [1.6, 9.453, 16.662], [8.008, 0.788, 20.951], [6.239, 4.628, 19.107], [2.793, 10.106, 19.066], [1.004, 3.51, 20.767], [2.751, 8.801, 22.711], [6.255, 6.36, 22.77], [8.008, 2.255, 22.345], [6.255, 4.922, 21.246], [4.829, 3.042, 18.52], [4.506, 8.76, 20.76], [8.377, 3.652, 16.55], [2.573, 7.567, 18.496], [8.321, 7.714, 18.749], [6.704, 2.197, 18.4], [7.89, 6.052, 17.681], [9.922, 4.756, 19.162], [8.007, 7.508, 22.342], [0.936, 1.436, 17.357], [9.751, 3.547, 22.721], [5.141, 4.717, 12.589], [2.831, 0.729, 17.054], [1.002, 7.508, 22.344], [4.33, 2.07, 16.704], [9.752, 6.356, 22.772], [9.756, 10.17, 21.245], [9.755, 1.104, 22.772], [1.003, 6.036, 20.956], [5.883, 6.051, 17.369], [2.107, 6.192, 16.092], [6.145, 10.149, 19.138], [1.044, 2.987, 18.777], [2.755, 3.55, 22.722], [1.004, 2.255, 22.349], [2.107, 7.814, 12.115], [4.761, 3.795, 14.168], [0.829, 4.007, 17.056], [2.387, 4.738, 19.092], [3.208, 8.271, 15.065], [6.205, 1.843, 15.044], [7.199, 8.92, 15.105], [2.89, 3.938, 15.514]]}, "structure_after_r2SCAN": {"cell_angstrom": [10.5, 10.5, 28.0], "elements": "O Si Si O O Si Si O O Si O O Si O O O O O Si O O O O O O O O O Si O O Si O O O Si Si O O O Si O O O Si O O Si O O Si Si Si O Si O O O O Si O O Si Si Si O Si Si O O O O Hf Hf O Hf Hf O O O Hf Hf O O O O O O O O O O Hf O O O Hf Hf Hf O O O O O O Hf O Hf O O O O O O O O O Hf Hf Hf O O O Hf O O O Hf O O Hf Hf Hf O O Hf O O Hf O O Hf O Hf O O O O Ac Tl Tl Ac", "tags": "10001011111010010011000010101010111011110000100001011100011010100010011012111211221212221212222112122111222112121122222121111112121121222211112211111111", "positions_angstrom": [[10.306, 10.511, 10.093], [2.773, 7.508, 6.109], [5.548, 6.995, 6.913], [3.584, 1.217, 7.854], [2.514, 2.065, 10.127], [3.217, 6.475, 8.62], [10.372, 4.929, 10.59], [1.964, 2.876, 12.723], [3.932, 10.43, 10.24], [4.488, 9.865, 11.685], [7.718, 2.655, 9.122], [2.497, 7.604, 7.709], [1.068, 1.821, 13.622], [8.548, 8.969, 5.951], [0.393, 4.509, 6.688], [10.223, 8.766, 12.106], [6.854, 7.806, 7.425], [10.115, 5.268, 9.051], [3.788, 1.327, 9.462], [5.985, 10.468, 11.946], [9.142, 8.653, 8.522], [6.147, 5.694, 6.152], [2.276, 0.732, 5.722], [8.913, 0.657, 7.488], [1.282, 4.228, 10.673], [10.33, 0.14, 5.344], [0.668, 0.64, 12.583], [8.212, 4.478, 7.395], [10.096, 10.329, 11.723], [4.796, 1.503, 5.572], [9.209, 3.998, 11.2], [2.027, 4.667, 6.642], [3.081, 6.516, 10.21], [8.609, 0.181, 12.206], [5.167, 2.125, 9.807], [0.05, 9.358, 8.942], [6.191, 3.264, 9.353], [2.048, 1.429, 14.823], [3.644, 10.006, 13.006], [4.657, 8.28, 11.298], [6.69, 4.342, 6.852], [7.545, 0.778, 5.228], [4.416, 7.71, 5.957], [2.776, 3.269, 6.232], [7.302, 0.68, 11.424], [5.593, 3.934, 7.995], [2.401, 5.958, 5.674], [9.656, 5.201, 7.503], [9.346, 6.672, 6.892], [7.261, 2.258, 11.788], [8.824, 0.057, 5.956], [2.434, 3.262, 11.213], [0.653, 7.722, 11.326], [0.857, 8.211, 9.79], [1.202, 10.078, 6.049], [2.55, 5.073, 8.13], [4.798, 6.534, 8.274], [-0.07, 6.298, 11.435], [3.865, 3.956, 11.289], [6.364, 1.635, 5.985], [6.525, 4.342, 10.541], [6.475, 1.238, 7.567], [7.693, 3.819, 11.662], [3.366, 1.736, 6.339], [7.773, 1.135, 8.551], [0.888, 9.844, 7.64], [3.503, 7.215, 11.606], [8.456, 7.984, 7.217], [6.737, 3.186, 5.74], [4.032, 6.306, 12.825], [7.52, 0.245, 9.855], [1.851, 8.677, 5.456], [4.064, 9.327, 18.357], [3.96, 2.699, 22.039], [7.183, 4.651, 12.909], [7.466, 0.973, 17.978], [0.784, 6.379, 17.589], [2.209, 1.55, 22.463], [-0.204, 2.626, 14.204], [3.738, 10.17, 16.594], [2.207, 10.616, 20.935], [5.713, 10.615, 20.934], [5.442, 7.865, 18.559], [3.96, 3.952, 20.457], [9.773, 7.804, 17.976], [5.712, 9.242, 22.404], [9.21, 9.241, 22.415], [7.471, 9.204, 20.452], [2.39, 2.62, 18.524], [2.208, 6.803, 22.464], [7.29, 9.471, 17.164], [3.96, 1.227, 20.648], [9.208, 5.361, 20.94], [7.46, 6.48, 20.644], [5.711, 1.55, 22.462], [7.994, 1.285, 16.111], [7.638, 4.35, 18.162], [3.96, 7.949, 22.036], [9.326, 2.731, 16.004], [0.452, 9.203, 20.452], [7.462, 3.954, 20.455], [9.128, 10.354, 18.814], [4.735, 7.636, 15.73], [8.881, 2.654, 18.261], [0.459, 1.23, 20.646], [2.206, 5.363, 20.942], [3.958, 6.477, 20.649], [0.501, 9.429, 18.223], [4.007, 5.003, 16.956], [5.711, 3.991, 22.41], [1.02, 9.907, 16.41], [7.462, 1.23, 20.644], [5.717, 5.065, 18.817], [2.258, 10.496, 18.792], [0.459, 3.952, 20.46], [2.206, 9.242, 22.404], [5.71, 6.802, 22.462], [7.462, 2.697, 22.037], [5.71, 5.364, 20.939], [4.297, 3.485, 18.25], [3.961, 9.202, 20.452], [7.975, 4.132, 16.241], [2.021, 7.972, 18.129], [7.769, 8.192, 18.458], [6.194, 2.654, 18.087], [7.359, 6.512, 17.376], [9.417, 5.18, 18.831], [7.461, 7.949, 22.035], [0.397, 1.862, 17.088], [9.206, 3.989, 22.413], [5.156, 4.693, 12.588], [2.292, 1.163, 16.917], [0.456, 7.95, 22.036], [3.8, 2.48, 16.518], [9.207, 6.798, 22.464], [9.21, 10.611, 20.937], [9.21, 1.546, 22.465], [0.457, 6.478, 20.648], [5.361, 6.482, 17.163], [1.578, 6.575, 15.758], [5.605, 10.593, 18.829], [0.509, 3.422, 18.482], [2.21, 3.992, 22.415], [0.459, 2.696, 22.042], [2.057, 7.756, 12.152], [4.596, 3.793, 14.096], [0.367, 4.392, 16.717], [1.835, 5.185, 18.793], [2.623, 8.7, 14.937], [5.309, 1.491, 14.864], [6.897, 8.886, 14.811], [2.485, 4.354, 15.175]]}, "run_times": ["melt and quench of 2 cells with the learned potential PET-MAD, 64 runs (152 atoms): 2,760 to 8,044 s each on 4 vCPUs (AMD EPYC).", "r²SCAN relaxation, 127 runs (152 atoms): 263 to 1,882 s each on 16 vCPUs (AMD EPYC, Intel Xeon).", "HSE06 single point, 4 runs (152 atoms): 665 to 1,235 s each on 16 vCPUs (AMD EPYC, Intel Xeon)."]}